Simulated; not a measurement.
{"formula": "MgCr2O4", "space_group": "Fd-3m", "property": "effective masses", "method": {"name": "r²SCAN+U without spin–orbit coupling or phonons, as the bare bands' conductivity masses, averaged over each edge's carriers at 300 K", "program": "The DFT code and BoltzTraP2 26.3.1"}, "notes": ["The distance to the next band is the least at one k-point, among the states within 0.1 eV of the edge.", "The masses are averaged over magnetic domains.", "The moments are held in their order, which a real crystal may have lost at 300 K. Another order, even of nearly the same energy, can halve or double a heavy mass.", "These masses can depend strongly on the U, and with the same U two codes differed by a quarter in one of our tests. Real carriers in such a crystal may hop as small polarons, which are left out.", "The remaining notes are on the crystal's structure and ground state.", "In our tests on oxides, the gap in r²SCAN with a U missed measured ones by 0.5 eV on average, and was about as often too wide as too narrow.", "r²SCAN+U can choose the wrong magnetic order, or give one to a crystal that really has none."], "caution": "Some of these results are doubtful; see the notes after them.", "structure": {"origin_choice": 2, "cell": {"a": 8.346}, "sites": [["Mg", "8a", 0.125, 0.125, 0.125], ["Cr", "16d", 0.5, 0.5, 0.5], ["O", "32e", 0.261, 0.261, 0.261]], "relaxed_in": "r²SCAN+U (U = 1 eV on Cr)", "starting_structure": "a measured one from the Crystallography Open Database"}, "values": {"electron_mass_mₑ": 1.3, "electron_density_of_states_mass_mₑ": 1.4, "effective_density_of_conduction_states_at_300_K_per_cm3": 4.2e+19, "distance_to_the_next_conduction_band_of_its_spin_eV": 0.03, "hole_mass_mₑ": 3.5, "hole_density_of_states_mass_mₑ": 3.9, "effective_density_of_valence_states_at_300_K_per_cm3": 2e+20, "distance_to_the_next_valence_band_of_its_spin_eV": 0.0}, "ground_state": {"method": "r²SCAN+U", "program": "dft", "energy_above_hull_meV_per_atom": 0, "magnetic_order": "antiferromagnetic"}, "notes_on_the_results": {"notes": ["The magnetic cell is twice as large as the crystal's primitive cell. That folds the bands, so the next band can be the same one, brought from another wavevector.", "The remaining notes are on the crystal's structure and ground state.", "In its magnetic order, a distortion strains the crystal by up to 0.3% and shifts atoms by up to 0.01 Å, which is averaged out in the structure that is given."], "on_the_method": {"known_error": "We have no test on magnets or on bands as narrow as its holes', whose masses depend strongly on the functional and the U, and whose real carriers often hop as small polarons."}}, "run_times": {"this_property": ["r²SCAN+U single point with band energies, 5 runs (28 atoms, 150 k-points, spin-polarised): from 45 s (bands at 30 k-points) to 6.0 min (bands at 320 k-points) on 16 vCPUs (AMD EPYC), summing to 15 min.", "BoltzTraP2, band interpolation and Boltzmann transport (28 atoms, 22 bands, 235 irreducible k-points): 6 s on 4 vCPUs (AMD EPYC).", "Together these used 4.0 vCPU-hours."]}}